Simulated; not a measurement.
{"formula": "Hf2Cu3Ga4", "space_group": "Cmce", "property": "optical response and colour of a metal", "method": {"name": "r²SCAN", "program": "dft", "known_error": "In our tests on 21 metals, its reflectance near 633 nm missed the measured one by 4 percentage points in the median, but by 19 to 28 in copper, TiN and AuAl₂, and in an earlier test by 38 in VN."}, "notes": ["The spectrum is that of independent particles, without local fields or spin–orbit coupling. The free electrons' damping isn't calculated, but taken as 0.1 eV. The transitions between bands are smeared by 0.1 eV, and their lifetimes, which would smooth peaks and dips, are left out.", "A reflectance is a flat surface's at normal incidence, and the colour is that of its mirror reflection in daylight. They and ε are means over polarisations. The film is free-standing and has that mean ε, and the sunlight is AM1.5G. The sphere is far smaller than the wavelength, and a value for a range is a mean over photon energy.", "r²SCAN puts the filled d bands of Cu too high, so any transitions from them begin too low, in a true metal by some tenths of an eV.", "The lowest plasmon is taken as the first energy at which ε₁ rises through zero with an ε₂ under 2, or under 5 if that zero is sharp. The strongest peak of energy loss can lie far higher. Over 8 eV ε₁ often grazes zero, so the plasmon can be many eV wide, and another zero could have counted. Its energy hasn't been tested against measurement."], "values": {"unscreened_plasma_energy_of_free_electrons_eV": 3.9, "least_unscreened_plasma_energy_over_polarisations_eV": 3.15, "polarisation_of_plasmon_and_onset": "along c", "lowest_plasmon_eV": 14.95, "interband_onset_eV": null, "reflectance_percent": {"450 nm": 47, "550 nm": 52, "633 nm": 57, "650 nm": 58}, "permittivity_at_633_nm": {"ε1": -3.1, "ε2": 21}, "interband_ε2": {"0.5 eV": 69, "0.75 eV": 60, "1 eV": 46, "1.25 eV": 30, "1.5 eV": 23, "2 eV": 20, "3 eV": 14, "5 eV": 12}, "plasmonic_quality_−ε1/ε2_at_633_nm": 0.15, "colour_CIELAB": {"L*": 78, "a*": 2, "b*": 6, "C*": 6}, "sunlight_absorbed_by_an_opaque_piece_percent": 41, "daylight_through_a_10_nm_film_percent": 26, "width_of_hyperbolic_range_eV": 0.0, "absorption_of_a_small_sphere_in_water_um2_per_um3": {"400 to 700 nm": 16, "700 to 1350 nm": 5.1}, "mean_interband_ε2_from_800_to_2500_nm": 44}, "structure": {"cell": {"a": 5.342, "b": 14.244, "c": 7.154}, "sites": [["Hf", "8f", 0, 0.1017, 0.3971], ["Cu", "4a", 0, 0, 0], ["Cu", "8e", 0.25, 0.2639, 0.25], ["Ga", "8e", 0.25, 0.4367, 0.25], ["Ga", "8f", 0, 0.176, 0.0191]], "relaxed_in": "r²SCAN", "starting_structure": "a calculated one from the Alexandria database"}, "ground_state": {"method": "r²SCAN", "program": "dft", "energy_above_hull_meV_per_atom": 11, "magnetic_order": "none"}, "notes_on_the_results": {"notes": ["The free electrons' plasma energy is 3.90 eV (3.9 along a, 3.2 along b and 4.5 along c). The plasmon is given for light polarised along c, where the crystal conducts best. That polarisation's ε₁ first rises through zero at 1.78 eV, but with an ε₂ of 21 that is too damped to count as a plasmon. The lowest zero that is sharp, or has little loss, is the plasmon at 14.95 eV.", "For light polarised along c, the ε₂ of the transitions between bands is already over 1 at 0.3 eV, the lowest energy that is looked at, so no onset is given. A clear window, in which it stays under 1 just above the plasmon, is looked for only where the plasmon lies under 5 eV.", "At 633 nm, depending on the polarisation, it reflects 59% along a, 57% along b and 55% along c, a contrast of 4 points.", "The absorption of a small sphere of it in water has no strong, clear peak between 0.5 and 5 eV, but rises to 43 μm² per μm³ by 5 eV. The sphere's plasmon needs ε₁ near −3.5 and a small ε₂.", "From 3.75 eV to 4.26 eV, ε₁ is negative for one polarisation and positive for another, and that is the widest of several such stretches. But to count as hyperbolic it has to be larger in size than ε₂ in both, and no such range is 0.05 eV wide. Within that stretch it comes nearest at 3.92 eV, where ε is −0.11 + 12i along a, −0.94 + 13i along b and 2.2 + 13i along c."]}, "run_times": {"this_property": ["r²SCAN single point with independent-particle optics (18 atoms, 216 k-points, 108-point k-mesh for the optics, 266 bands, k·p interpolation between the k-points): 72 s on 16 vCPUs (AMD EPYC)."]}}